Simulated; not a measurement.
{"title": "CF₂ inserting into the Si–O back bond of (*O)SiF₃, on amorphous SiO₂ with 4.1 F per nm² (after 1 HF), at site 2", "sort": "insertion into a back bond", "process": "chemical etching, by neutral molecules or atoms in a vacuum, with no ions, light or solvent", "equation": "(*O)SiF₃ + CF₂(g) → SiF₃–CF₂–*O", "notation": "A star marks an atom that is bound to the rest of the solid, a dot a dangling bond, and (g) one molecule or atom in the gas.", "surface": "amorphous SiO₂ with 4.1 F per nm². The surface had already been through (*O)₂SiF₂ + HF(g) → (*O)SiF₃ + *OH. Each earlier step gave the lowest such product that a search found, whatever its barrier. The values are those of this slab's site 2 alone, and a glass's other sites can differ widely, even with the same formula.", "molecules": ["CF₂, difluorocarbene"], "series": [{"series": "An insertion into one of a surface atom's bonds (the etchant: CF₂; the atom's end groups: F₃; the atom's bonds to the solid: 1; the earlier steps: 1 × HF; the kind of bond: one to the solid)", "what_changes": "the surface and its site", "here": "amorphous SiO₂ with 4.1 F per nm²; site 2; (*O)SiF₃; bond to *O (a back bond)"}, {"series": "An insertion into one of a surface atom's bonds (the etchant: CF₂; the surface: amorphous SiO₂ with 4.1 F per nm²; the site: 2; the atom's end groups at first: F₂; the kind of bond: one to the solid; the earlier steps' gas: HF)", "what_changes": "the number of earlier steps on that atom", "here": "1, (*O)SiF₃, bond to *O (a back bond)"}], "method": {"slab": "The slab was cut from a glass that the learned potential PET-MAD-S 1.6 quenched from the melt, and that r²SCAN+rVV10 relaxed to zero stress. Its lower part is held, and the cut bonds there are capped with H or OH. That potential chose which silanols to condense, and annealed the top, and r²SCAN+rVV10 then chose among several forms. F took the place of every silanol's OH, and one Si bears two. For this record DFT relaxed all but the 34 held atoms of the slab's 97 (Si₂₉H₇O₅₄F₇), in a periodic cell of 12.05 by 12.04 Å at 91° (1.45 nm²) that is 25 Å high. The cell's sides and the held atoms' places were set beforehand, with our DFT code, another plane-wave PAW code.", "dft": "Plane-wave PAW DFT in VASP 6.6.1, with a cutoff of 500 eV, the Γ point alone, Gaussian smearing of 0.01 eV and a dipole correction. Each gas is one molecule in a box, at the same cutoff. The PAW datasets are VASP's C_GW_new, F_GW_new, H_GW, O_GW_new and Si, whose projectors are applied in real space on slabs. Structures were converged on r²SCAN+rVV10's own forces, to 0.03 eV/Å unless a doubt says otherwise, by our optimiser, in which a learned potential only chooses the next point. Each energy is then a single point from a fresh start, with its total moment held at a whole number. Where a closed shell on a slab had orbitals that polarise easily, or a narrow gap, a start with opposed moments was tried too, and a triplet if that won, if the gap was narrow or, in r²SCAN+rVV10, if one atom had filled and empty levels close together. A molecule with a small gap was tried at other total moments. Other methods began from r²SCAN+rVV10's moments, and on a slab kept an open shell's total. The lowest state is given, and that search can miss a lower one. The values in HSE06-D3(BJ), rev-vdW-DF2 and RPBE are such single points on r²SCAN+rVV10's structures, and not those methods' own minima or saddles. RPBE has no dispersion term, so can put a state that dispersion binds, as it does a large adsorbed molecule, far too high. Short launches in RPBE start each run, seed its spins, and print the charges of r²SCAN+rVV10's orbitals, which they then hold still. Their energies and forces, of which VASP can warn, aren't used. HSE06's exact exchange is on VASP's coarser grid (PRECFOCK = Fast), which by an estimate puts about 1% of such cases off by 0.02 to 0.05 eV, or over 10% of a small value.", "search": "Paths were searched with the potential PET-MAD (PET-MAD-S 1.6, learned from r²SCAN without spin), with D3(BJ) added. From 1 choice of reacting atoms it relaxed 124 poses with the bonds half made, tried to climb from 18 of them to saddles, and drove the bonds from 10 other starts, and found 7 paths, repeats included. 3 of the lowest paths were then tried in DFT. The record gives one that runs downhill from the gas if there is one, and otherwise the lowest, preferring those without side reactions. Each saddle has a negative curvature in DFT, and was followed down on both sides. A lower path, or another reaction altogether, may exist. Any barrier between the gas and the path's start wasn't searched for in DFT. Beside those counts, a second search from 34 new starts, with another learned potential, offered DFT one further path. The lowest product was also sought by a second search, from new starts.", "clusters": "A value “on a cluster” is the slab's in HSE06-D3(BJ), plus the named method's less HSE06-D3(BJ)'s on CH3F5OSi2, which is cut from each structure around the reacting atoms, with H on its 3 cut bonds. A gas is its own cluster. Those runs are PySCF's, all-electron and scalar-relativistic (X2C), with density fitting and no counterpoise correction. The functionals are in x2c-TZVPPall with added diffuse functions, and the VV10 and rVV10 terms are evaluated on densities that were converged without them. CCSD(T) is on restricted Hartree–Fock orbitals in x2c-TZVPPall, with a frozen core, and without the empty natural orbitals that MP2 and HSE06 hardly fill. MP2 adds those orbitals and the step to x2c-QZVPPall with diffuse functions, without extrapolating. Whatever the cluster leaves out, such as most of a molecule's binding by dispersion, stays the hybrid's. As a test of the cut, the change from r²SCAN+rVV10 to HSE06-D3(BJ) in the barrier differs by 0.09 eV between cluster and slab, or 24% of that value. In six steps of deposition, ωB97M-V's values on a cluster lay a mean 0.07 eV (6%) from its values on the whole slab in our DFT code, mostly binding more, and 0.19 eV (25%) for one adsorption.", "zero_point_terms": "They are harmonic, from the vibrations of 9 atoms at and around the reacting bonds, with all the others held. DFT's are from central differences of 0.03 Å, which soften the turning of an X–H, so that a free H₂'s or HF's reads up to about 200i cm⁻¹. "}, "known_errors": ["Where 17 saddles from the same search were set against experiments, mostly for small molecules on silicon and metals, r²SCAN+rVV10's energy from the gas was off by 0.38 eV on average (70% of their mean size), and too low in 16. Against seven measured activation energies of eliminations from silanes, halodisilanes and germanes in the gas, r²SCAN+rVV10 with zero-point terms was off by 0.18 eV on average (8%), and missed our mark on the changes between like reactions (0.28 eV off, or about 100% of their mean size). On those molecules ωB97M-V (7%) and CCSD(T) (5%) met our marks. These checks, and any counts of repeated searches, are from calculations in our DFT code, another code. The quickest 26 of 28 steps that were searched afresh in both codes had the same sort of outcome, though in one a search found only a part of the path. Their r²SCAN+rVV10 barriers and other energies differed by a mean 0.018 eV (under 2%), and by at most 0.05 eV but for two reaction energies (0.13 and 0.28 eV), whose searches probably found different products. The other 2 weren't compared.", "In a random 44 steps with a whole barrier, a harder search from another seed moved that by a mean 0.04 eV (3%), and lowered no highest saddle by over 0.05 eV, but in two it found only a barrier 0.3 or 0.5 eV (5 or 48%) higher. Of eight with a partial or stray path, it lowered one by 1.05 eV (75% of those barriers' mean). Of 11 with no barrier, it gave a saddle in one. ", "Energies are electronic ones, extrapolated to no smearing, with no zero-point, thermal or entropy terms and no spin–orbit coupling. They hold for this slab and coverage, and the slab's size wasn't varied for this case.", "A surface that earlier steps prepared may not be in its lowest form. "], "reacting_bonds": {"mechanism_searched": "The bond parts, and CF₂ bridges its two atoms.", "site_and_mechanism": "directly", "bonds_to_form": ["Si72–C98", "O70–C98"], "bonds_to_break": ["Si72–O70"]}, "outcome": "One saddle was found on the path.", "values": [{"quantity": "barrier", "definition": "The energy of the saddle less that of the path's start.", "eV": {"r²SCAN+rVV10": 0.39, "CCSD(T) on a cluster": 0.91, "HSE06-D3(BJ)": 0.61, "rev-vdW-DF2": 0.47, "RPBE": 1.02, "ωB97M-V on a cluster": 0.81}, "agreement": "The slab's 3 methods with dispersion span 0.22 eV, or 56% of r²SCAN+rVV10's value.", "zero_point_term_to_add_eV": {"r²SCAN+rVV10": 0.06}}, {"quantity": "saddle's energy from the gas", "definition": "The energy of the saddle less that of the reactants apart. It's negative where the saddle lies below the gas's level.", "eV": {"r²SCAN+rVV10": 0.17, "CCSD(T) on a cluster": 0.76, "HSE06-D3(BJ)": 0.44, "rev-vdW-DF2": 0.32, "RPBE": 1.08, "ωB97M-V on a cluster": 0.62}, "agreement": "The slab's 3 methods with dispersion agree on the sign, and span 0.27 eV, or 159% of r²SCAN+rVV10's value. RPBE, without dispersion, has the same sign as r²SCAN+rVV10.", "zero_point_term_to_add_eV": {"r²SCAN+rVV10": 0.08}}, {"quantity": "reverse barrier", "definition": "The energy of the saddle less that of the path's end.", "eV": {"r²SCAN+rVV10": 1.27, "CCSD(T) on a cluster": 1.4, "HSE06-D3(BJ)": 1.42, "rev-vdW-DF2": 1.32, "RPBE": 1.44, "ωB97M-V on a cluster": 1.36}, "agreement": "The slab's 3 methods with dispersion span 0.15 eV, or 12% of r²SCAN+rVV10's value.", "zero_point_term_to_add_eV": {"r²SCAN+rVV10": -0.04}}, {"quantity": "largest rise", "definition": "Each method's own largest rise from one state to a later one, between the reactants and the products, among the states that it calculated. In r²SCAN+rVV10 it's from the path's start to the saddle.", "eV": {"r²SCAN+rVV10": 0.39, "CCSD(T) on a cluster": 0.91, "HSE06-D3(BJ)": 0.61, "rev-vdW-DF2": 0.47, "RPBE": 1.08, "ωB97M-V on a cluster": 0.81}, "agreement": "The slab's 3 methods with dispersion span 0.22 eV, or 56% of r²SCAN+rVV10's value.", "zero_point_term_to_add_eV": {"r²SCAN+rVV10": 0.06}}, {"quantity": "adsorption energy", "definition": "The energy of the path's start less that of the reactants apart. It's negative where the gas binds, before it reacts. Only places near the reacting sites were searched.", "eV": {"r²SCAN+rVV10": -0.22, "CCSD(T) on a cluster": -0.16, "HSE06-D3(BJ)": -0.17, "rev-vdW-DF2": -0.14, "RPBE": 0.06, "ωB97M-V on a cluster": -0.18}, "agreement": "The slab's 3 methods with dispersion agree on the sign, and span 0.08 eV, or 36% of r²SCAN+rVV10's value. RPBE, without dispersion, has the opposite sign to r²SCAN+rVV10.", "zero_point_term_to_add_eV": {"r²SCAN+rVV10": 0.02}}, {"quantity": "reaction energy", "definition": "The energy of the path's end less that of the reactants apart. It's negative where the step releases energy. The product is the minimum in which this path ends, and may not be the lowest.", "eV": {"r²SCAN+rVV10": -1.1, "CCSD(T) on a cluster": -0.64, "HSE06-D3(BJ)": -0.98, "rev-vdW-DF2": -1.0, "RPBE": -0.36, "ωB97M-V on a cluster": -0.74}, "agreement": "The slab's 3 methods with dispersion agree on the sign, and span 0.12 eV, or 11% of r²SCAN+rVV10's value. RPBE, without dispersion, has the same sign as r²SCAN+rVV10.", "zero_point_term_to_add_eV": {"r²SCAN+rVV10": 0.12}}], "rate_constants": {"about": "log₁₀ of rates in s⁻¹ over one saddle at one site, by harmonic transition-state theory. Each takes its method's energies, and r²SCAN+rVV10's quantum vibrations of the atoms that the zero-point terms cover, with those under 50 cm⁻¹ raised to that. The spread is that of the methods with dispersion. It isn't the whole error, since tunnelling, other paths, anharmonic motion and the other atoms' entropy are left out. None is given where a barrier is too low for the theory, or from a molecule that the method binds by under 3kT. They haven't been checked against measurements, and aren't rates of growth or etching.", "tables": [{"of": "From the gas over the saddle. It's for a free site and an ideal gas at 1 Torr, and holds while adsorbed molecules mostly desorb again. None is given where they would mostly fill the site.", "rates": [{"celsius": 25, "log10_per_second": {"r²SCAN+rVV10": -4.1, "CCSD(T) on a cluster": -14.1, "HSE06-D3(BJ)": -8.7, "rev-vdW-DF2": -6.8, "RPBE": -19.6, "ωB97M-V on a cluster": -11.8}, "spread_in_decades": 10.0}, {"celsius": 250, "log10_per_second": {"r²SCAN+rVV10": -2.3, "CCSD(T) on a cluster": -8.0, "HSE06-D3(BJ)": -4.9, "rev-vdW-DF2": -3.8, "RPBE": -11.2, "ωB97M-V on a cluster": -6.7}, "spread_in_decades": 5.7}, {"celsius": 600, "log10_per_second": {"r²SCAN+rVV10": -1.2, "CCSD(T) on a cluster": -4.6, "HSE06-D3(BJ)": -2.8, "rev-vdW-DF2": -2.1, "RPBE": -6.5, "ωB97M-V on a cluster": -3.8}, "spread_in_decades": 3.4}]}, {"of": "From the path's start over the saddle. The molecule can desorb instead, so this doesn't rank gases by how readily they react.", "rates": [{"celsius": 25, "log10_per_second": {"r²SCAN+rVV10": 2.7, "CCSD(T) on a cluster": -6.1, "HSE06-D3(BJ)": -1.1, "rev-vdW-DF2": 1.4, "RPBE": null, "ωB97M-V on a cluster": -4.3}, "spread_in_decades": 8.8}, {"celsius": 250, "log10_per_second": {"r²SCAN+rVV10": 5.6, "CCSD(T) on a cluster": 0.6, "HSE06-D3(BJ)": 3.5, "rev-vdW-DF2": null, "RPBE": null, "ωB97M-V on a cluster": 1.6}}]}, {"of": "Backwards from the path's end over the saddle.", "rates": [{"celsius": 25, "log10_per_second": {"r²SCAN+rVV10": -8.3, "CCSD(T) on a cluster": -10.5, "HSE06-D3(BJ)": -10.9, "rev-vdW-DF2": -9.2, "RPBE": -11.3, "ωB97M-V on a cluster": -9.9}, "spread_in_decades": 2.6}, {"celsius": 250, "log10_per_second": {"r²SCAN+rVV10": 0.8, "CCSD(T) on a cluster": -0.4, "HSE06-D3(BJ)": -0.7, "rev-vdW-DF2": 0.3, "RPBE": -0.9, "ωB97M-V on a cluster": -0.1}, "spread_in_decades": 1.5}, {"celsius": 600, "log10_per_second": {"r²SCAN+rVV10": 5.7, "CCSD(T) on a cluster": 4.9, "HSE06-D3(BJ)": 4.8, "rev-vdW-DF2": 5.4, "RPBE": 4.6, "ωB97M-V on a cluster": 5.1}, "spread_in_decades": 0.9}]}]}, "notes": ["A separate search over sites and conformers found no product of this equation alone that lies more than 0.05 eV below this path's."], "states": {"about": "All of these are r²SCAN+rVV10's, unless a key names another method. An atom's number is its place in the cell, and a bonded neighbour is any atom within about 1.3 times the sum of the covalent radii, which at a saddle can be a mere contact. Energies count from the surface before the step, with any arriving gas far away. An imaginary wavenumber is from DFT's curvature along a direction that the optimiser's model gave, so its size is roughly a lower limit. Stiff vibrations are the harmonic ones above 1300 cm⁻¹, of the atoms around the reacting bonds alone. A slab's gap and edges are those of the whole thin slab at its k-points, surface states and underside included, so they aren't the material's own. Where a molecule has no bound empty level, its LUMO is a state of its box. The dipole is the whole cell's, and is positive where its positive end is on top. Bader's charges are from VASP's smooth valence density, in basins that critic2 found, and in tests lay up to 0.23 e from those of our DFT code (about 6% of Si's, and 10% of H's). ", "in_order": [{"state": "the surface before the step", "is": "a minimum", "lengths_Å": {"Si72–O70": 1.61}, "bonded_neighbours_Å": {"O70": "Si79 1.60, Si72 1.61", "Si72": "F96 1.56, F93 1.57, F92 1.57, O70 1.61"}, "bader_charges_e": {"O70": -1.61, "Si72": 3.29}, "gap_eV": {"r²SCAN+rVV10": 6.46, "HSE06-D3(BJ)": 7.62}, "band_edges_from_the_vacuum_eV": {"r²SCAN+rVV10": {"highest_filled": -8.87, "lowest_empty": -2.41}, "HSE06-D3(BJ)": {"highest_filled": -9.85, "lowest_empty": -2.23}}, "dipole_e_Å": -0.9, "angles_deg": {"Si72–O70–Si79": 138}}, {"state": "the arriving gas", "is": "a molecule of CF₂", "bonded_neighbours_Å": {"C98": "F100 1.31, F99 1.31"}, "bader_charges_e": {"C98": 1.35}, "homo_lumo_gap_eV": {"r²SCAN+rVV10": 4.25, "HSE06-D3(BJ)": 5.7}}, {"state": "the path's start", "is": "a minimum", "energy_eV": -0.22, "lengths_Å": {"Si72–C98": 3.22, "O70–C98": 3.21, "Si72–O70": 1.6}, "bonded_neighbours_Å": {"O70": "Si79 1.59, Si72 1.60", "Si72": "F96 1.56, F93 1.57, F92 1.57, O70 1.60", "C98": "F100 1.30, F99 1.30"}, "bader_charges_e": {"O70": -1.63, "Si72": 3.29, "C98": 1.36, "sum over the atoms from the gas": 0.02}, "gap_eV": {"r²SCAN+rVV10": 4.3, "HSE06-D3(BJ)": 5.77}, "dipole_e_Å": -0.81}, {"state": "the saddle", "is": "a saddle", "energy_eV": 0.17, "lengths_Å": {"Si72–C98": 1.99, "O70–C98": 1.98, "Si72–O70": 1.74}, "angles_deg": {"O70–Si72–C98": 64, "Si72–O70–C98": 64}, "stiff_vibrations_per_cm": [1334], "bonded_neighbours_Å": {"O70": "Si79 1.60, Si72 1.74", "Si72": "F93 1.58, F96 1.60, F92 1.60, O70 1.74, C98 1.99", "C98": "F100 1.28, F99 1.31, Si72 1.99"}, "bader_charges_e": {"O70": -1.5, "Si72": 3.27, "C98": 1.24, "sum over the atoms from the gas": -0.1}, "gap_eV": {"r²SCAN+rVV10": 5.01, "HSE06-D3(BJ)": 6.31}, "dipole_e_Å": -0.96}, {"state": "the path's end", "is": "a minimum", "energy_eV": -1.1, "lengths_Å": {"Si72–C98": 1.93, "O70–C98": 1.37, "Si72–O70": 2.71}, "bonded_neighbours_Å": {"O70": "C98 1.37, Si79 1.63", "Si72": "F96 1.56, F92 1.57, F93 1.57, C98 1.93", "C98": "F100 1.36, F99 1.39, O70 1.37, Si72 1.93"}, "bader_charges_e": {"O70": -1.4, "Si72": 3.17, "C98": 1.2, "sum over the atoms from the gas": -0.12}, "gap_eV": {"r²SCAN+rVV10": 6.51, "HSE06-D3(BJ)": 7.65}, "dipole_e_Å": -1.0}]}, "structures": {"about": "Positions in Å of the reacting groups and the atoms that hold them, with the vacuum along +z. The minima and saddles are r²SCAN+rVV10's. The slab is periodic in its plane, so two bonded atoms may be printed a cell apart.", "the path's start": "O70 9.85 6.43 15.17; Si72 8.48 6.91 15.86; Si79 11.42 6.36 14.96; F92 7.87 8.06 14.98; F93 8.75 7.50 17.28; F96 7.43 5.76 15.96; C98 9.44 4.37 17.58; F99 10.05 3.26 17.26; F100 8.72 4.07 18.63", "the saddle": "O70 9.87 6.52 15.28; Si72 8.17 6.75 15.55; Si79 11.43 6.43 14.97; F92 8.14 8.08 14.67; F93 8.18 7.22 17.07; F96 6.67 6.28 15.28; C98 8.88 4.92 15.89; F99 9.28 4.07 14.97; F100 9.36 4.55 17.01", "the path's end": "O70 9.90 6.44 15.34; Si72 7.25 6.04 15.76; Si79 11.49 6.34 15.00; F92 7.21 7.53 15.27; F93 6.90 6.05 17.29; F96 6.16 5.19 15.03; C98 9.07 5.40 15.67; F99 9.29 4.36 14.78; F100 9.43 4.90 16.88"}, "notes_on_the_results": {"doubts": ["This is one patch of 1.5 nm² of one glass, whose sites differ from each other and from other patches'. It has strained small rings, and hollows about 5 Å deep. Its highest filled level lies at its back."]}, "run_times": ["search for the lowest product with the learned potential PET-MAD and D3(BJ), 2 runs (97 to 100 atoms): 560 to 598 s each on 16 vCPUs (AMD EPYC).", "relaxations with the learned potential PET-MAD and D3(BJ) (97 atoms): 411 s on 8 vCPUs (AMD EPYC).", "search for the step's paths with the learned potential PET-MAD and D3(BJ) (100 atoms): 2,652 s on 16 vCPUs (AMD EPYC).", "starts for a second search with the learned potential PET-MAD and D3(BJ) (100 atoms): 400 s on 8 vCPUs (AMD EPYC).", "searches for saddles and their ends with a learned potential, and not DFT (100 atoms): 58 s on one shared H100.", "single points on a second search's paths with the learned potential PET-MAD and D3(BJ) (100 atoms): 89 s on 4 vCPUs (AMD EPYC).", "first guesses at the step's saddles with the learned potential PET-MAD and D3(BJ) (100 atoms): 308 s on 16 vCPUs (Intel Xeon).", "relaxations with a learned potential, and not DFT (100 atoms): 25 s on one shared H100.", "checks of the proposed structures with the learned potential PET-MAD and D3(BJ) (100 atoms): 19 s on 8 vCPUs (AMD EPYC).", "single points of a molecule or a capped cluster in HSE06-D3(BJ), ωB97M-V, r²SCAN+rVV10, in a triple-zeta basis, in PySCF, 5 runs (3 to 12 atoms): 28 to 123 s each on 8 vCPUs (AMD EPYC).", "CCSD(T) of a molecule or a capped cluster in a triple-zeta basis, with MP2 in a quadruple-zeta one, in PySCF, 2 runs (3 to 9 atoms): 13 to 93 s each on 8 vCPUs (AMD EPYC).", "CCSD(T) of a molecule or a capped cluster in a triple-zeta basis, with MP2 in a quadruple-zeta one, in PySCF, 3 runs (12 atoms): 541 to 552 s each on 16 vCPUs (AMD EPYC, Intel Xeon)."]}